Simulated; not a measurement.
{"formula": "K3Ba2RuO6", "space_group": "C2/m", "property": "orbital make-up of the electronic states", "method": {"name": "r²SCAN, with Löwdin's projections of the states", "program": "our DFT code", "known_error": "In our tests on 61 crystals, our DFT code and VASP agreed within 0.05 eV on a centre and 1 point on a share nine times in ten, but another choice of orbitals often changes a share by 10 to 60% of itself, and typically moves a centre by 0.1 eV, or by 0.3 for an early metal's d and 0.7 for a metal's p."}, "notes": ["Our DFT code projects the states on free atoms' orbitals, made orthogonal by Löwdin's method, and our own script averages over energy, so counts and shares are approximate.", "A shell's centre is the mean energy of the middle 80% of its filled states, over all its element's atoms, and its marks are the means around their 10% and 90% points. Its count includes its share of the bonds, so a formally empty shell has one too.", "What a shell has below the lowest energy that is counted, as in the 2s bands of N, O and F, is left out, so its count can be short.", "Energies are from the valence-band top, and states are counted down to −12 eV, or −17 for K 3p and Ba 5p. A shell may have gaps between its marks, so its centre is a mean and needn't be a level. Weight in a distant band can pull a mark far out, and the centre too.", "The shares of the highest filled and the lowest empty state are means over any states that are degenerate with them. Those within 0.3 eV can differ, since a flatter band nearby can outweigh that state.", "The rest of the states lies in shells that aren't named, such as most elements' outer s, or in no orbital, as between the atoms. Most metals' empty p shells aren't projected on, so their neighbours' counts and shares take in part of that weight.", "The empty d shell of Ba is projected on for the shares, and not for the counts.", "The d shell of Ba is wide enough to take in part of the neighbours' states, so its weight in the filled states can be too high.", "These states are calculated without spin–orbit coupling, which would split Ba 5p.", "The remaining notes are on the crystal's structure and ground state.", "r²SCAN can choose the wrong magnetic order, or give one to a crystal that really has none."], "caution": "The crystal's structure or ground state is in some doubt; see the notes after the results.", "values": {"filled_shells": {"K 3p": {"electrons_per_atom": 5.9, "centre_eV": -13.57, "lower_mark_eV": -13.9, "upper_mark_eV": -13.3}, "Ba 5p": {"electrons_per_atom": 5.8, "centre_eV": -11.47, "lower_mark_eV": -11.8, "upper_mark_eV": -10.2}, "Ru 4d": {"electrons_per_atom": 5.6, "centre_eV": -3.75, "lower_mark_eV": -4.8, "upper_mark_eV": -0.1}, "O 2p": {"electrons_per_atom": 5.2, "centre_eV": -2.1, "lower_mark_eV": -4.3, "upper_mark_eV": -0.7}}, "shares_within_0.3_eV_of_the_valence_band_top_percent": {"O 2p": 56, "Ru 4d": 35, "Ba 5d": 3, "the rest": 6}, "shares_within_0.3_eV_of_the_conduction_band_bottom_percent": {"Ru 4d": 61, "O 2p": 31, "Ba 5d": 3, "the rest": 5}, "shares_of_the_highest_filled_state_percent": {"O 2p": 60, "Ru 4d": 33, "Ba 5d": 2, "the rest": 5}, "shares_of_the_lowest_empty_state_percent": {"Ru 4d": 63, "O 2p": 27, "Ba 5d": 4, "the rest": 7}}, "structure": {"cell": {"a": 6.32, "b": 11.029, "c": 6.427, "beta": 109.2}, "sites": [["K", "2a", 0, 0, 0], ["K", "4g", 0, 0.3467, 0], ["Ba", "4h", 0, 0.1679, 0.5], ["Ru", "2d", 0, 0.5, 0.5], ["O", "4i", 0.2989, 0, 0.686], ["O", "8j", 0.1933, 0.3705, 0.6925]], "relaxed_in": "r²SCAN", "starting_structure": "a calculated one from the Alexandria database"}, "ground_state": {"method": "r²SCAN", "program": "our DFT code", "energy_above_hull_meV_per_atom": 36, "magnetic_order": "antiferromagnetic"}, "notes_on_the_results": {"notes": ["The highest energy at which K 3p holds most of the states is −13.24 eV, and the next band begins 1.35 eV above that. The highest energy at which Ba 5p holds most of the states is −10.89 eV, and the next band begins 5.95 eV above that.", "The remaining notes are on the crystal's structure and ground state.", "Without a U, the gap in r²SCAN of a compound with moments on an open d shell can be several times too narrow.", "The ground state leaves out spin–orbit coupling, which is strong on Ru, and can change or remove the moments, and with them the order and any gap."]}, "run_times": {"this_property": ["Our DFT code, r²SCAN single point with density of states, 2 runs (24 atoms, 36 k-points, 441-point k-mesh for the density of states, spin-polarised): 97 s to 1.9 min each on 16 vCPUs (Intel Xeon).", "Of these, the runs added for the analysis of the shells (methods run: r²SCAN) used 26 vCPU-minutes.", "Of these, the runs added for the analysis of the band edges (methods run: r²SCAN) used 31 vCPU-minutes.", "A calculation may also rest on runs that weren't added for it."]}}